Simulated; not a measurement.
{"formula": "Ti5V8", "space_group": "R-3m", "property": "magnetic ground state among collinear orders", "method": {"name": "r²SCAN", "program": "dft", "known_error": "On metals of V to Ni other than oxides and halides in our tests, it told rightly whether a magnet has a net moment or is an antiferromagnet in 82 of 96, made strong magnets' net moments 14% too large on average, and gave moments to 13 of 22 that have no magnetic order. Its competing phases and elements may have used any of our builds. Put on one zero, their energies agreed within 0.13 meV per atom in nine of ten, but about one magnetic run in fifty ended in another state."}, "notes": ["The moments are spins alone, and a site's is that within a sphere whose radius is about 0.4 of its atom's shortest bond.", "A label such as Ti1 counts that element's sites, in the structure's order.", "Moments that are too large can reverse the polarisation's sign, as they do in iron.", "In our tests r²SCAN made most magnetic metals' net moments too large, a few by over half. A weak moment can be several times too large, and even a large one may not be real."], "caution": "Some of these results are doubtful; see the notes after them.", "values": {"magnetic_order": "ferrimagnetic", "kind_of_order_is_decided_in_this_method": true, "net_moment_μB_per_formula_unit": 3.73, "magnetisation_T": 0.22, "site_moments_μB": {"Ti1": 0.3, "Ti2": -0.65, "Ti3": 0.45, "V1": 1.4, "V2": -0.03}, "spin_polarisation_at_fermi_level_percent": -27, "list_of_orders": [{"order": "the ground state's order (spins opposed in none of the V1–V1 pairs at 2.46 Å and all of the Ti2–V1 pairs at 3.07 Å)", "energy_meV_per_magnetic_atom": 0}, {"order": "spins opposed in none of the V1–V1 pairs at 2.46 Å, all of the V1–V2 pairs at 2.76 Å, all of the Ti2–V1 pairs at 3.07 Å and none of the Ti3–V2 pairs at 3.10 Å", "energy_meV_per_magnetic_atom": 21}, {"order": "spins opposed in none of the V1–V1 pairs at 2.46 Å, all of the V1–V2 pairs at 2.76 Å and 2/3 of the Ti2–V1 pairs at 3.07 Å (0.2 μB on only half of the Ti)", "energy_meV_per_magnetic_atom": 82}]}, "structure": {"cell": {"a": 4.879, "c": 28.663}, "sites": [["Ti", "3a", 0, 0, 0], ["Ti", "6c", 0, 0, 0.1667], ["Ti", "6c", 0, 0, 0.3516], ["V", "6c", 0, 0, 0.4571], ["V", "18h", 0.1651, 0.8349, 0.7451]], "relaxed_in": "r²SCAN", "starting_structure": "a calculated one from the Open Quantum Materials Database"}, "ground_state": {"method": "r²SCAN", "program": "dft", "energy_above_hull_meV_per_atom": 134}, "notes_on_the_results": {"notes": ["By their coarse meshes of k-points, the list's energies can be several meV off.", "The polarisation is averaged over about 0.1 eV, and is negative since it favours the minority spin.", "This is the lowest state found from 80 collinear starts. The list's distances and energies, per magnetic atom, are from rougher runs with fewer k-points, on the structure relaxed from parallel spins. Some spins of a parallel start turned over by themselves, so there is no relaxed parallel state to compare with. The list leaves out further states, from +90 up. The atoms that count as magnetic here are 1/4 of the V."]}}